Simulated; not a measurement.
{"title": "On LiF(100), one Li atom takes 1 dmae in exchange for the surface's halide", "sort": "ligand exchange", "process": "A model of a step in thermal atomic layer etching. Materials and reagents are varied systematically, so this pair needn't be a known or workable etch.", "surface": "LiF(100). The reacting atom is one of the top Li atoms, chosen for its low coordination. It starts with 5 F as neighbours, of which no F is terminal.", "notation": "Each energy is that of its equation's right side less the left, so it's negative where energy is released. What isn't in square brackets is a gas. dmae is 2-dimethylaminoethoxide.", "series": [{"series": "On fluorides and fluorinated surfaces, a metal atom takes 1 dmae in exchange for the surface's halide", "what_changes": "the surface", "here": "LiF(100)"}, {"series": "On LiF(100), one Li atom takes 1 of an anionic ligand in exchange for the surface's halide", "what_changes": "the ligand", "here": "dmae"}, {"series": "On fluorides and fluorinated surfaces, a metal atom takes as many dmae as its valence", "what_changes": "the surface", "here": "LiF(100)"}], "method": {"slab": "The slab was cut from the crystal, at r²SCAN+rVV10's lattice, as a stoichiometric and nonpolar one whose ending the learned potential PET-MAD chose. Both its sides were relaxed in r²SCAN+rVV10 before its lowest atoms were held. For this record DFT relaxed all but the 60 held atoms of the slab's 150 (Li₇₅F₇₅), in a periodic cell of 11.58 by 11.58 Å at 118° (1.18 nm²) that is 27.5 Å high.", "dft": "Plane-wave PAW DFT in our DFT code, with a cutoff of 570 eV (around which the plane waves fade out), the Γ point alone, Gaussian smearing of 0.02 eV and a dipole correction. Each gas is one molecule in a box, at the same cutoff. Structures were converged on r²SCAN+rVV10's own forces, to 0.03 eV/Å unless a doubt says otherwise, by our optimiser, in which a learned potential only chooses the next point. Each energy is then a single point with a search for lower electronic states, magnetic ones included. The values in HSE06-D3(BJ), rev-vdW-DF2, RPBE and ωB97M-V are such single points on r²SCAN+rVV10's structures, and not those methods' own minima or saddles. RPBE has no dispersion term, so can put a state that dispersion binds, as it does a large adsorbed molecule, far too high.", "search": "Each changed surface was searched with the potential PET-MAD-S 1.6, learned from r²SCAN without spin, with D3(BJ) added, in 144 to 480 relaxations from random starts, short hot dynamics, ligands placed anew and hops of anions. Only forms in which every ligand is whole and bonded to the reacting atom, and no other metal atom has moved by over 1.6 Å, were counted. Those counts include a deeper search, from new starts and with more moves of anions, for the surface without its Li atom and 1 F. The vacancy was also searched without the limit on moves, which gained 0.1 eV at most. Molecules' shapes and spins were searched with the learned potential OrbMol-v2. DFT relaxed the lowest one or few of each, and its own lowest is given. A lower form may exist.", "crystal": "The bulk crystal is LiF in the space group Fm-3m, relaxed in r²SCAN+rVV10, with a 9×9×9 mesh of k-points."}, "known_errors": ["This sort missed our check against the temperatures at which chlorosilanes and TiCl₄ begin to etch fluoride powders, which tests only an order. Over 17 cases, the energy of an atom's whole removal from one flat face in r²SCAN+rVV10 put 28 of 38 like pairs (74%) in the measured order, where the mark was 75% and chance gives 50%. Those cases rest on seven slabs, and no other ligand or sort of surface was tested.", "A search with twice the effort and another seed led DFT to a form of one of the changed surfaces over 0.1 eV lower in 11 of 46 repeated cases (by up to 1.33 eV). Those repeats were made without any deeper search. On halides, slabs with 1.5 to 2.1 times the atoms changed 12 cases' energies by 0.076 eV on average (2.1% of their mean size), and by at most 0.22. VASP, on the same structures and where it found the same total moments, changed 26 cases' energies by 0.035 eV on average (1.3% of their mean size), and by at most 0.18. A finer k-mesh changed 24 cases' energies by 0.007 eV on average (0.2% of their mean size), and by at most 0.08.", "With two or more ligands on the atom, one search alone can miss a far lower form. ", "Molecules and crystals passed our check of the changes between like cases, against measured or tabulated enthalpies, which include the vibrations that these energies lack. r²SCAN+rVV10's mean errors, with their shares of the enthalpies' mean size, were 0.17 eV (5%) for 19 sublimations of halides, 0.10 eV (9%) for 13 gaseous dimers and adducts, 0.31 eV (33%) for 9 gas reactions that each exchange two to four F for Cl (half of it from InF₃ alone) and 0.33 eV (35%) for 4 reactions that form gaseous acetylacetonates. In the first two groups its values mostly lie above the enthalpies. On r²SCAN+rVV10's structures the four shares were 4, 8, 50 and 52% in HSE06-D3(BJ); 11, 10, 39 and 46% in rev-vdW-DF2; 43, 42, 41 and 53% in RPBE; 4, 5, 35 and 24% in ωB97M-V.", "Energies are electronic ones, extrapolated to no smearing, with no zero-point, thermal or entropy terms and no spin–orbit coupling. They hold for this slab and coverage, and the slab's size wasn't varied for this case.", "These are differences between minima. No barrier was calculated, nor any decomposition of the ligands, and each gas is the one written molecule, though some would condense or form larger ones."], "values": [{"quantity": "energy to take up the last ligand from its acid", "definition": "[the starting surface] + Hdmae → [the surface with 1 dmae on its Li atom and 1 F fewer] + HF", "eV": {"r²SCAN+rVV10": 0.67, "HSE06-D3(BJ)": 0.43, "rev-vdW-DF2": 0.75, "RPBE": 1.43, "ωB97M-V": 0.64}, "agreement": "The 4 methods with dispersion agree on the sign, and span 0.32 eV, or 48% of r²SCAN+rVV10's value. RPBE, without dispersion, has the same sign as r²SCAN+rVV10."}, {"quantity": "energy for the atom to leave with its ligands", "definition": "[the surface with 1 dmae on its Li atom and 1 F fewer] → [the surface without its Li atom and 1 F] + Li(dmae)", "eV": {"r²SCAN+rVV10": 3.84, "HSE06-D3(BJ)": 4.1, "rev-vdW-DF2": 3.41, "RPBE": 2.21, "ωB97M-V": 3.79}, "agreement": "The 4 methods with dispersion agree on the sign, and span 0.69 eV, or 18% of r²SCAN+rVV10's value. RPBE, without dispersion, has the same sign as r²SCAN+rVV10."}, {"quantity": "energy for the atom to leave as its plain halide", "definition": "[the starting surface] → [the surface without its Li atom and 1 F] + LiF", "eV": {"r²SCAN+rVV10": 4.18, "HSE06-D3(BJ)": 4.22, "rev-vdW-DF2": 3.79, "RPBE": 3.25, "ωB97M-V": 4.07}, "agreement": "The 4 methods with dispersion agree on the sign, and span 0.43 eV, or 10% of r²SCAN+rVV10's value. RPBE, without dispersion, has the same sign as r²SCAN+rVV10."}, {"quantity": "energy of the whole removal from this site", "definition": "[the starting surface] + Hdmae → [the surface without its Li atom and 1 F] + Li(dmae) + HF", "eV": {"r²SCAN+rVV10": 4.52, "HSE06-D3(BJ)": 4.53, "rev-vdW-DF2": 4.16, "RPBE": 3.64, "ωB97M-V": 4.43}, "agreement": "The 4 methods with dispersion agree on the sign, and span 0.37 eV, or 8% of r²SCAN+rVV10's value. RPBE, without dispersion, has the same sign as r²SCAN+rVV10."}, {"quantity": "energy of the whole removal from the bulk crystal", "definition": "[one Li atom's share of the bulk crystal] + Hdmae → Li(dmae) + HF", "eV": {"r²SCAN+rVV10": 3.35, "HSE06-D3(BJ)": 3.43, "rev-vdW-DF2": 3.1, "RPBE": 2.73, "ωB97M-V": 3.29}, "agreement": "The 4 methods with dispersion agree on the sign, and span 0.33 eV, or 10% of r²SCAN+rVV10's value. RPBE, without dispersion, has the same sign as r²SCAN+rVV10."}], "states": {"about": "All of these are r²SCAN+rVV10's, unless a key names another method. An atom's number is its place in the cell, and a bonded neighbour is any atom within about 1.3 times the sum of the covalent radii. A slab's gap and edges are those of the whole thin slab at its k-points, surface states and underside included, so they aren't the material's own. Where a molecule has no bound empty level, its LUMO is a state of its box. The dipole is the whole cell's, and is positive where its positive end is on top. Numbers differ from state to state. Positions are those of the reacting atom, its ligands and their bonded neighbours, or of the atoms around a vacancy, with the vacuum along +z.", "each": [{"state": "the starting surface", "formula": "Li₇₅F₇₅", "bonded_neighbours_Å": {"Li52": "F110 1.95, F129 1.99, F124 1.99, F122 1.99, F123 1.99"}, "bonds_that_tie_it_to_the_surface_Å": {"Li52": [1.95, 1.99, 1.99, 1.99, 1.99]}, "bader_charges_e": {"Li52": 0.92}, "gap_eV": {"r²SCAN+rVV10": 7.77, "HSE06-D3(BJ)": 8.75}, "band_edges_from_the_vacuum_eV": {"r²SCAN+rVV10": {"highest_filled": -8.18, "lowest_empty": -0.41}, "HSE06-D3(BJ)": {"highest_filled": -9.27, "lowest_empty": -0.53}}, "dipole_e_Å": -0.02, "positions_Å": "Li52 5.80 5.79 13.93; F110 5.79 5.79 11.98; F122 6.81 7.50 13.99; F123 4.77 4.09 13.99; F124 7.50 4.77 13.99; F129 4.09 6.81 13.99"}, {"state": "the surface with 1 dmae on its Li atom and 1 F fewer", "formula": "Li₇₅C₄H₁₀NOF₇₄", "other_starts_relaxed_by_dft_lie_higher_by_eV": [0.0, 0.0], "bonded_neighbours_Å": {"Li52": "F122 2.00, F128 2.04, F123 2.05, F110 2.14, O150 2.08, N153 2.18"}, "bonds_that_tie_it_to_the_surface_Å": {"Li52": [2.0, 2.04, 2.05, 2.14]}, "ligands'_bonds_to_metal_atoms_Å": ["dmae: O150–Li52 2.08, O150–Li53 2.03, O150–Li54 2.35, O150–Li56 2.03, O150–Li62 2.04, N153–Li52 2.18"], "rise_from_its_starting_place_Å": 0.22, "bader_charges_e": {"Li52": 0.91, "O150": -1.35, "N153": -1.06, "sum over the ligands": -0.89}, "gap_eV": {"r²SCAN+rVV10": 5.12, "HSE06-D3(BJ)": 5.69}, "band_edges_from_the_vacuum_eV": {"r²SCAN+rVV10": {"highest_filled": -5.52, "lowest_empty": -0.41}, "HSE06-D3(BJ)": {"highest_filled": -6.25, "lowest_empty": -0.56}}, "dipole_e_Å": 0.19, "positions_Å": "Li52 5.81 5.84 14.15; Li53 6.48 3.07 13.92; Li54 4.78 4.10 11.98; Li56 3.73 2.36 13.91; Li62 3.06 5.12 13.93; F110 5.78 5.78 12.01; F122 6.84 7.54 13.97; F123 7.55 4.77 13.98; F128 4.05 6.87 13.96; O150 4.76 4.06 14.33; C151 4.77 3.76 15.70; C152 4.64 5.00 16.58; N153 5.71 5.96 16.32; C154 5.34 7.29 16.81; C155 6.97 5.55 16.93; H156 5.69 3.21 16.00; H157 3.94 3.08 15.99; H158 4.60 4.70 17.64; H159 3.69 5.49 16.34; H160 6.13 7.99 16.56; H161 4.42 7.61 16.34; H162 5.20 7.30 17.91; H163 7.74 6.27 16.68; H164 6.89 5.49 18.03; H165 7.27 4.58 16.55"}, {"state": "Hdmae", "formula": "C₄H₁₁NO", "bonded_neighbours_Å": {"H1": "O2 0.97"}, "bader_charges_e": {"H1": 0.57, "O2": -1.14, "N5": -1.05}}, {"state": "HF", "formula": "HF", "bonded_neighbours_Å": {"H1": "F2 0.92"}, "bader_charges_e": {"H1": 0.72, "F2": -0.72}}, {"state": "the surface without its Li atom and 1 F", "formula": "Li₇₄F₇₄", "other_starts_relaxed_by_dft_lie_higher_by_eV": [0.29, 0.37], "bonded_neighbours_Å": {"F109": "Li59 1.89, Li22 1.92, Li50 1.93, Li53 1.93, Li51 1.97", "F123": "Li46 1.85, Li73 1.90, Li52 1.90, Li51 1.93", "F121": "Li57 1.85, Li74 1.89, Li73 1.93, Li50 1.95", "F122": "Li61 1.85, Li55 1.89, Li52 1.93, Li53 1.96", "Li59": "F92 1.85, F109 1.89, F112 1.97, F111 1.97, F113 2.01", "Li57": "F130 1.83, F121 1.85, F111 1.93, F126 1.95", "Li61": "F129 1.83, F122 1.85, F112 1.93, F127 1.94", "Li60": "F132 1.81, F127 1.90, F126 1.90, F113 1.91"}, "gap_eV": {"r²SCAN+rVV10": 7.39, "HSE06-D3(BJ)": 8.46}, "dipole_e_Å": -0.04, "positions_Å": "Li57 5.30 8.70 13.92; Li59 4.14 6.78 11.80; Li60 2.19 7.95 13.91; Li61 3.00 4.86 13.92; F109 5.76 5.81 11.91; F121 6.83 7.66 14.01; F122 4.63 3.99 14.01; F123 7.63 4.69 14.00"}, {"state": "Li(dmae)", "formula": "LiC₄H₁₀NO", "bonded_neighbours_Å": {"Li1": "O2 1.70, N5 2.04, C3 2.52, C4 2.57"}, "bader_charges_e": {"Li1": 0.91, "O2": -1.34, "N5": -1.1}, "homo_lumo_gap_eV": {"r²SCAN+rVV10": 3.66, "HSE06-D3(BJ)": 4.11}, "positions_Å": "Li1 8.80 9.23 6.97; O2 7.88 8.01 6.21; C3 7.07 7.40 7.12; C4 6.87 8.27 8.38; N5 8.16 8.82 8.87; C6 7.93 9.77 9.95; C7 9.03 7.73 9.35; H8 6.04 7.20 6.74; H9 7.45 6.41 7.44; H10 6.37 7.72 9.19; H11 6.25 9.13 8.12; H12 7.44 9.30 10.81; H13 7.30 10.58 9.59; H14 8.88 10.19 10.28; H15 9.97 8.15 9.71; H16 8.55 7.18 10.17; H17 9.23 7.04 8.53"}, {"state": "LiF", "formula": "LiF", "bonded_neighbours_Å": {"Li1": "F2 1.57"}, "bader_charges_e": {"Li1": 0.93, "F2": -0.93}}]}, "run_times": ["r²SCAN+rVV10 relaxation in our DFT code, with the learned potential PET-MAD choosing the steps, 10 runs (148 to 165 atoms): 31 to 187 s each on 16 vCPUs (AMD EPYC, Intel Xeon).", "r²SCAN+rVV10 single point in our DFT code, with a search for lower electronic states, 10 runs (148 to 165 atoms): 37 to 225 s each on 16 vCPUs (AMD EPYC, Intel Xeon).", "search for low forms with the learned potential PET-MAD and D3(BJ), 5 runs (148 to 165 atoms): 1,853 to 4,570 s each on 16 vCPUs (AMD EPYC).", "search for low forms with the learned potential PET-MAD and D3(BJ) (150 atoms): 2,398 s on 32 vCPUs (AMD EPYC).", "rev-vdW-DF2 single point in our DFT code, with a search for lower electronic states, 4 runs (148 to 165 atoms): 28 to 67 s each on 16 vCPUs (AMD EPYC).", "RPBE single point in our DFT code, with a search for lower electronic states, 4 runs (148 to 165 atoms): 17 to 72 s each on 16 vCPUs (AMD EPYC, Intel Xeon Platinum 8259CL).", "HSE06-D3(BJ) single point in our DFT code, with a search for lower electronic states, 3 runs (148 to 150 atoms): 11 to 21 s each on one H200.", "ωB97M-V single point in our DFT code, with a search for lower electronic states, 3 runs (148 to 150 atoms): 18 to 25 s each on one H200.", "HSE06-D3(BJ) single point in our DFT code, with a search for lower electronic states (165 atoms): 14 s on one H100.", "ωB97M-V single point in our DFT code, with a search for lower electronic states (165 atoms): 23 s on one H100.", "search for a molecule's low forms with the learned potential OrbMol-v2, 4 runs (2 to 17 atoms): 13 to 43 s each on 8 vCPUs (AMD EPYC, Intel Xeon).", "r²SCAN+rVV10 relaxation of a molecule in our DFT code, with the learned potential OrbMol-v2 choosing the steps, 4 runs (2 to 17 atoms): 12 to 32 s each on 16 vCPUs (AMD EPYC, Intel Xeon).", "r²SCAN+rVV10 single point of a molecule in our DFT code, with a search for lower electronic states, 4 runs (2 to 17 atoms): 32 to 219 s each on 8 vCPUs (AMD EPYC, Intel Xeon).", "rev-vdW-DF2 single point of a molecule in our DFT code, with a search for lower electronic states, 4 runs (2 to 17 atoms): 18 to 152 s each on 8 vCPUs (AMD EPYC, Intel Xeon).", "RPBE single point of a molecule in our DFT code, with a search for lower electronic states, 4 runs (2 to 17 atoms): 9 to 25 s each on 8 vCPUs (AMD EPYC, Intel Xeon).", "HSE06-D3(BJ) single point of a molecule in our DFT code, with a search for lower electronic states (17 atoms): 17 s on one H200.", "ωB97M-V single point of a molecule in our DFT code, with a search for lower electronic states (17 atoms): 19 s on one H200.", "HSE06-D3(BJ) single point of a molecule in our DFT code, with a search for lower electronic states, 2 runs (2 atoms): 18 to 19 s each on 8 vCPUs (AMD EPYC).", "ωB97M-V single point of a molecule in our DFT code, with a search for lower electronic states, 2 runs (2 atoms): 49 to 66 s each on 8 vCPUs (AMD EPYC).", "HSE06-D3(BJ) single point of a molecule in our DFT code, with a search for lower electronic states (17 atoms): 12 s on one H100.", "ωB97M-V single point of a molecule in our DFT code, with a search for lower electronic states (17 atoms): 15 s on one H100.", "r²SCAN+rVV10 single point of the bulk crystal in our DFT code, with a search for lower electronic states (2 atoms): 3 s on 16 vCPUs (AMD EPYC).", "rev-vdW-DF2 single point of the bulk crystal in our DFT code, with a search for lower electronic states (2 atoms): 4 s on 16 vCPUs (AMD EPYC).", "RPBE single point of the bulk crystal in our DFT code, with a search for lower electronic states (2 atoms): 3 s on 16 vCPUs (AMD EPYC).", "HSE06-D3(BJ) single point of the bulk crystal in our DFT code, with a search for lower electronic states (2 atoms): 16 s on 16 vCPUs (AMD EPYC).", "ωB97M-V single point of the bulk crystal in our DFT code, with a search for lower electronic states (2 atoms): 17 s on one H200."]}